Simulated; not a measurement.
{"formula": "Pu2Pt2In", "space_group": "P4/mbm", "property": "Bader charges", "method": {"name": "r²SCAN, with Bader's analysis of the density", "program": "our DFT code", "known_error": "In our tests on over 100 crystals, our DFT code's and VASP's mean charges of an element differed by 0.01 e in the median, and by about 0.3 e at most, in perchlorates, where our DFT code's match a calculation with all the electrons."}, "notes": ["A Bader charge is not an oxidation state: in a salt it's usually smaller, and in an alloy it also counts how the atoms share the space.", "Our own script averages the atoms' charges, and gives any maximum of the density on a bond between two like atoms of a non-metal or metalloid to those atoms.", "Electrons between the atoms, as in an electride, count as an atom's unless the density has a maximum there.", "The values leave out spin–orbit coupling.", "The remaining notes are on the crystal's structure and ground state.", "A partly filled 5f shell has several states in r²SCAN, and a calculation can end in one that is up to 0.1 eV per atom above the lowest, with another gap and another ranking of the magnetic orders. In our tests, r²SCAN's volumes for metals with moments on plutonium ran from 6% too small to 10% too large.", "The ground state's moments on plutonium are the spins alone, without the orbital moments that spin–orbit coupling brings. The real moments on plutonium, and their order, may be quite different, and in many such metals they vanish.", "DFT can miss strong correlation in the 5f bands of plutonium, so the real states at the Fermi level may be quite different.", "r²SCAN can give a metal moments that are too large, or that the real one lacks, and can choose the wrong order."], "caution": "The crystal's structure or ground state is in some doubt; see the notes after the results.", "values": {"mean_charges_e": {"Pu": 1.4, "Pt": -1.37, "In": -0.06}, "mean_basin_volumes_Å3": {"Pu": 20.5, "Pt": 24.4, "In": 24.1}}, "structure": {"cell": {"a": 7.718, "c": 3.827}, "sites": [["Pu", "4g", 0.1737, 0.6737, 0], ["Pt", "4h", 0.3697, 0.8697, 0.5], ["In", "2b", 0, 0, 0.5]], "relaxed_in": "r²SCAN", "starting_structure": "a calculated one from the Materials Project"}, "ground_state": {"method": "r²SCAN", "program": "our DFT code", "energy_above_hull_meV_per_atom": 1, "magnetic_order": "antiferromagnetic"}, "notes_on_the_results": {"notes": ["The remaining notes are on the crystal's structure and ground state.", "In its magnetic order, a distortion strains the crystal by up to 0.5% and shifts atoms by up to 0.02 Å, which is averaged out in the structure that is given.", "Spin–orbit coupling takes the ground state's density of states at the Fermi level from 1.02 to 1.67 per eV per atom. So large a change may come from a sharp peak, and is then unreliable."]}, "run_times": {"this_property": ["Our DFT code, r²SCAN single point with Bader charges (20 atoms, 200 k-points, spin-polarised): 2.3 min on 16 vCPUs (AMD EPYC)."]}}